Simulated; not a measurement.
{"formula": "Cu2MnSnS4", "space_group": "I-42m", "property": "lattice thermal conductivity", "of": {"temperature_K": 300}, "method": {"name": "the phonons' Boltzmann equation with three-phonon, four-phonon and isotope scattering but none by spins, and wave-like tunnelling between branches, on forces from r²SCAN", "program": "The DFT code, phono3py 4.13 and FourPhonon 1.3, with our own scripts for the force constants", "known_error": "In our test of r²SCAN near 300 K on 44 crystals that are bonded in three dimensions, it lay typically 13% above single crystals' measured values and 50% above polycrystals', and one in ten was off by a factor of 2. None of those was a metal or a magnet, or held hydrogen."}, "notes": ["The crystal is taken as perfectly ordered, and any mixing of its elements on one kind of site, as in a solid solution, would usually lower the conductivity, and greatly if their masses differ widely.", "The conductivity is a mean over directions, for the perfect lattice as it is at 0 K, whether or not that survives to this temperature.", "The strongest bonds set the cubic forces' share, which says little of a loosely held atom.", "The carriers' medians are weighted by the heat that each mode carries, and that of the free path needn't be the product of the other two. These medians follow whichever modes still carry the heat, so more scattering can raise them.", "Branches are counted from the lowest at each wavevector.", "The phonons' mesh has 1,210 wavevectors, and a listed mode's share of the heat is that of all its equivalent wavevectors together. The modes nearest Γ also stand for the longer waves that the mesh misses, so their shares, and those of the lowest frequencies, depend on the mesh. The four-phonon rates are sampled at random, so the lifetime and share of a mode that is scattered mostly that way can be far off.", "Tunnelling between branches is in the conductivity, and is left out of the shares of the heat and of the medians.", "The grains' walls are taken to scatter every phonon. The values by axis within one grain have the bulk crystal's tunnelling.", "The heat capacity and the diffusivity too are the vibrations' alone.", "Wavevectors q are in the reciprocal axes of the conventional cell.", "The values leave out spin–orbit coupling.", "The remaining notes are on the crystal's structure and ground state.", "r²SCAN can choose the wrong magnetic order, or give one to a crystal that really has none."], "caution": "Some of these results are doubtful; see the notes after them.", "values": {"conductivity_W_per_m_K": 6.7, "conductivity_by_axis_W_per_m_K": {"a": 6.8, "b": 6.8, "c": 6.5}, "isotopically_pure_conductivity_W_per_m_K": 6.7, "conductivity_in_100_nm_grains_W_per_m_K": 3.1, "conductivity_by_axis_within_one_100_nm_grain_W_per_m_K": {"a": 3.2, "b": 3.2, "c": 2.8}, "frequency_below_which_heat_is_carried_in_100_nm_grains_cm-1": {"50%": 48, "90%": 104}, "percent_of_heat_by_the_lowest_three_branches_in_100_nm_grains": 78, "lattice_thermal_diffusivity_mm2_per_s": 3.6, "isochoric_heat_capacity_MJ_per_m3_K": 1.87, "heat_carriers": {"median_free_path_nm": 140, "median_speed_km_per_s": 2.4, "median_lifetime_ps": 54, "percent_of_heat_capacity_that_carries_half_the_heat": 0.55}, "frequency_below_which_heat_is_carried_cm-1": {"50%": 38, "90%": 69}, "percent_of_heat_by_frequency_cm-1": {"0 to 20": 14, "20 to 40": 42, "40 to 60": 31, "60 to 80": 6, "80 to 100": 2, "100 to 120": 3, "over 120": 2}, "percent_of_heat_by_branch": {"1": 34, "2": 35, "3": 21, "4": 1, "5": 1, "6": 1, "7 to 24": 7}, "modes_that_carry_the_most_heat": [{"branch": 3, "at": "q = (1/11, 0, 0)", "equivalent_wavevectors": 4, "frequency_cm-1": 25, "speed_km_per_s": 4.5, "lifetime_ps": 100, "percent_of_heat": 4.6}, {"branch": 2, "at": "q = (1/11, 0, 0)", "equivalent_wavevectors": 4, "frequency_cm-1": 16, "speed_km_per_s": 2.9, "lifetime_ps": 230, "percent_of_heat": 4.4}, {"branch": 3, "at": "q = (1/11, 0, 1/5)", "equivalent_wavevectors": 8, "frequency_cm-1": 41, "speed_km_per_s": 4.6, "lifetime_ps": 49, "percent_of_heat": 4.3}, {"branch": 2, "at": "q = (1/11, 0, 1/5)", "equivalent_wavevectors": 8, "frequency_cm-1": 24, "speed_km_per_s": 2.8, "lifetime_ps": 120, "percent_of_heat": 3.7}, {"branch": 3, "at": "q = (0, 0, 1/5)", "equivalent_wavevectors": 2, "frequency_cm-1": 28, "speed_km_per_s": 4.5, "lifetime_ps": 120, "percent_of_heat": 3.2}, {"branch": 1, "at": "q = (1/11, 0, 1/5)", "equivalent_wavevectors": 8, "frequency_cm-1": 15, "speed_km_per_s": 1.9, "lifetime_ps": 200, "percent_of_heat": 2.9}, {"branch": 3, "at": "q = (1/11, 1/11, 0)", "equivalent_wavevectors": 4, "frequency_cm-1": 40, "speed_km_per_s": 4.8, "lifetime_ps": 63, "percent_of_heat": 2.9}, {"branch": 1, "at": "q = (1/11, 0, 0)", "equivalent_wavevectors": 4, "frequency_cm-1": 15, "speed_km_per_s": 2.7, "lifetime_ps": 160, "percent_of_heat": 2.7}], "heat_capacity_weighted_anharmonic_linewidth_percent_of_frequency": 2.2, "cubic_forces_at_classical_thermal_displacements_percent_of_harmonic": 22, "four_phonon_percent_of_heat_carrying_phonons_scattering": 23, "tunnelling_percent_of_conductivity": 2}, "structure": {"cell": {"a": 5.485, "c": 10.806}, "sites": [["Cu", "4d", 0, 0.5, 0.25], ["Mn", "2a", 0, 0, 0], ["Sn", "2b", 0, 0, 0.5], ["S", "8i", 0.2482, 0.2482, 0.1349]], "relaxed_in": "r²SCAN", "starting_structure": "a calculated one from the Materials Project"}, "ground_state": {"method": "r²SCAN", "program": "dft", "energy_above_hull_meV_per_atom": 8, "magnetic_order": "antiferromagnetic"}, "notes_on_the_results": {"notes": ["The force constants were fitted to the forces in 68 randomly displaced supercells, without the long-range forces of Born charges, which couldn't be calculated.", "The forces are those of the antiferromagnetic state that was calculated, at 0 K. Its spins then have less symmetry than the crystal, so the fit averages the force constants over their domains, and misses the harmonic forces by 1.1%. Heat that the spins carry is left out, and so is their scattering of phonons. That scattering would lower the lattice's part, above all where the spins are disordered. In our test at 300 K, MnF₂, MnO and MnTe, and NiO and Fe₂O₃ with a U, came out at 0.7 to 1.4 times their measured conductivities, but Cr₂O₃ at 3.4 times.", "The conductivity would be 31% higher without four-phonon scattering, and unchanged in the relaxation-time approximation.", "Our own correction for the longest sound waves, which phono3py's mesh samples poorly, gives 15% of the conductivity.", "Tunnelling isn't calculated again for the mean values without four-phonon scattering, with one isotope of each element and in grains, but is held at 0.12 W/(m K).", "By the fitted force constants, the lowest optical mode at Γ is 72 cm⁻¹, moving the atoms mostly perpendicular to c, with 47% of its kinetic energy on Cu, 18% on Sn, 18% on S and 17% on Mn; and the lowest mode of the waves that double the cell, at q = (1/2, 1/2, 0), is 54 cm⁻¹, moving the atoms mostly perpendicular to c, with 77% of its kinetic energy on Cu and 23% on S.", "A separate calculation of its harmonic spectrum, by frozen waves, found no imaginary mode at its own wavevectors.", "The remaining notes are on the crystal's structure and ground state.", "Without a U, the gap in r²SCAN of a compound with moments on an open d shell can be several times too narrow."]}, "run_times": {"this_property": ["Drawing of randomly displaced supercells: 2 s on 4 vCPUs (Intel Xeon).", "r²SCAN single point, 72 runs (spin-polarised): from 20 s (48 atoms, 6 k-points) to 2.0 min (80 atoms, 6 k-points) on 16 vCPUs, summing to 56 min.", "PBEsol+U single point, 4 runs (16 atoms, spin-polarised): from 9 s (30 k-points) to 10 s (24 k-points, light settings) on 4 vCPUs (AMD EPYC), summing to 38 s.", "PBEsol+U single point, 2 runs (16 atoms, spin-polarised): 14 s (120 k-points) and 17 s (160 k-points) on 16 vCPUs (AMD EPYC).", "PBEsol+U search for the lowest filling of the orbitals, 2 runs (16 atoms, spin-polarised, light settings): 11 s (15 k-points) and 16 s (12 k-points) on 4 vCPUs (AMD EPYC).", "PBEsol+U relaxation (16 atoms, 64 k-points, spin-polarised, 5 steps): 17 s on 16 vCPUs (AMD EPYC).", "PBEsol+U single point with band energies, 2 runs (16 atoms, 120 k-points, spin-polarised): 8 s (bands at 5 k-points) and 44 s (bands at 141 k-points) on 16 vCPUs (AMD EPYC).", "phono3py and FourPhonon, phonon Boltzmann transport with three-phonon scattering and randomly sampled four-phonon processes, after a fit of force constants to given forces (8 atoms, 1,210 three-phonon q-points): 2.6 min on 16 vCPUs (Intel Xeon).", "Together these used 16 vCPU-hours."]}}